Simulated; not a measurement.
{"formula": "AgCoF3", "space_group": "C2/m", "property": "band gap", "method": {"name": "HSE06, without phonons or spin–orbit coupling", "program": "dft", "known_error": "In our tests on 44 magnetic insulators of 3d metals, HSE06 missed the measured gap, mostly an edge of absorption, by 0.7 eV on average, and was usually too wide."}, "notes": ["Whether the gap is direct is judged in the zone of the magnetic cell, which is twice as large as the crystal's primitive cell and folds its bands.", "Excitations within a partly filled d shell can absorb light far below this gap.", "The remaining notes are on the crystal's structure and ground state.", "r²SCAN+U can choose the wrong magnetic order, or give one to a crystal that really has none."], "caution": "The crystal's structure or ground state is in some doubt; see the notes after the results.", "values": {"band_gap_eV": 2.76, "gap_type": "direct", "least_direct_gap_eV": 2.76, "sizes_of_the_largest_moments_within_atomic_spheres_μB": {"Co": 2.62}}, "structure": {"cell": {"a": 10.656, "b": 3.916, "c": 6.519, "beta": 100.81}, "sites": [["Ag", "4i", 0.1132, 0, 0.4138], ["Co", "4i", 0.3698, 0, 0.0842], ["F", "4i", 0.1662, 0, 0.9768], ["F", "4i", 0.3363, 0, 0.3726], ["F", "4i", 0.4386, 0, 0.8076]], "relaxed_in": "r²SCAN+U (U = 2.3 eV on Co)", "starting_structure": "a calculated one from the Alexandria database"}, "ground_state": {"method": "r²SCAN+U", "program": "dft", "energy_above_hull_meV_per_atom": 32, "band_gap_eV": 1.57, "magnetic_order": "antiferromagnetic"}, "notes_on_the_results": {"notes": ["The remaining notes are on the crystal's structure and ground state.", "The crystal lies 32 meV per atom above another structure of this formula, one from our own calculations in space group C2/c."]}, "run_times": {"this_property": ["HSE06 single point with band energies (20 atoms, 32 k-points, bands at 4 k-points, spin-polarised): 3.5 min on 16 vCPUs (Intel Xeon)."]}}